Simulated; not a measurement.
{"material": "amorphous Si₃N₄", "defect": "B in place of Si", "method": "These results are calculated by density functional theory, in the hybrid HSE06 unless a key names another functional. The film is modelled by 6 periodic cells, with no surface, which were chosen from 32 for a low energy, a wide gap and few dangling bonds. First learned NEP potentials quenched them from the melt at about 20 K/ps and a chosen density, with springs against gas molecules, and the learned PET-MAD-S 1.6 annealed those. r²SCAN then aged each by keeping whichever of over 100 local disturbances lowered it, and r²SCAN+rVV10 relaxed it to zero stress. Plain r²SCAN then relaxed its atoms once more. Each site is a random Si atom of a cell. The film only relaxes about the defect, and isn't melted or annealed with it, so an impurity that was there during growth may be bonded otherwise. Our plane-wave PAW DFT code relaxed each charge at fixed volume and spin, first in r²SCAN (500 eV) from distorted starts and from the neighbouring charges' structures, and then in HSE06 (450 eV) from the best of those, at Γ. Spin–orbit coupling and zero-point motion are left out. Charged cells have Kumagai and Oba's correction, and vertical levels that of Gake et al., both in our own code, with the film's dielectric constants from perturbation theory in r²SCAN, at Γ in one to three of its cells.", "known_error": "In our tests, mostly on vacancies, H and main-group guests in oxides and nitrides, a site's thermodynamic level in HSE06 moved by 0.05 eV in VASP at the same structures (root mean square), by 0.2 in a cell four times as large, and by 0.2 with 60% more starts, which moved a mean of six sites by 0.1. Most hardly moved, and a few by 1 eV or more. Those starts moved HSE06's vertical levels by 0.4 eV, and formation energies in both HSE06 and r²SCAN by 0.2, apart from two sites in Si₃N₄. Where we compared them, HSE06's gaps of such cells lay from about 1.5 eV under measured ones (SiO₂ and AlN) to about 1 over (Nb₂O₅), so whether a level near an edge is in a real film's gap isn't settled.", "check_against_measurements": "We found no measured level of an identified defect in an amorphous nitride. In HSE06, eleven vertical levels in amorphous oxides were 0.9 eV from measured absorption, photoemission and detrapping energies (root mean square), which misses our bar of 0.6, though an absorption also has the attraction that these leave out. The error in a change was 1.2 eV, against 2.1 for predicting none. HSE06's thermodynamic levels in two silicate glasses failed against redox potentials in melts: under 80% of pairs were in order, and changes were worse than predicting none. A melt compensates each charge and these cells don't, and the errors follow the defect's charge, by about 1 eV for each unit.", "definitions": "A level is the Fermi level at which two relaxed charges are equal in energy, whatever barrier lies between them. A vertical level keeps the atoms of its first charge, and has no attraction between electron and hole. Each method's edges are its own highest filled and lowest empty levels of the same cell with nothing added. They can be tail states, and they and the film's own traps can lie on the miscoordinated atoms that a fast quench leaves. U is the level at which a charge gains an electron less that at which it loses one. It is given only at sites where every carrier is on or beside the defect, and the spin on the B changes in both steps with no bond between anions made or broken, so its mean needn't be the difference of the mean levels. A carrier counts as spread if under about half of it lies in a sphere of 15 atoms' volume. So small a cell can't hold a shallow, hydrogen-like state. A state with no unpaired electron is spin-restricted. Each method has its own state of each charge, which is the lowest that it found, except that one with a spread carrier has to be 0.7 eV lower to count, and one with a carrier trapped elsewhere 0.5 eV. Charges that weren't tried can be lower, as the film itself can trap further carriers. A bond is any contact within 0.45 Å of the covalent radii's sum that no third atom bridges at over 80°. Formation energies have the Fermi level at the method's own valence edge, and exchange atoms with α-rhombohedral B and Si. They leave out what the glass itself gained, where undoing the defect shows a gain. If the B held all the change, its formal valence would be the charge plus 4. An atom's spin or share is that in its Voronoi cell.", "charges_tried": ["0", "−1"], "site": "6 of 6", "place_angstrom": [3.46, 5.54, 9.41], "bonds_of_the_Si_that_was_there_in_r2scan": "N at 1.77, N at 1.78, N at 1.87, N at 1.89 Å", "the_host_cells_atoms_by_number_of_bonds_in_r2scan": {"N": {"2": 1, "3": 60, "4": 3}, "Si": {"4": 46, "5": 2}}, "structure_before_relaxing_made_from_the_r2scan_host": {"lattice_angstrom": [[10.866, -0.088, 0.295], [-0.088, 10.494, 0.04], [0.295, 0.04, 10.724]], "positions_angstrom": {"N1": [0.56, 8.47, 8.02], "N2": [6.77, 1.31, 4.65], "N3": [5.46, 4.02, 6.15], "N4": [11.08, 0.32, 6.67], "N5": [6.6, 5.44, 7.87], "N6": [0.58, 2.93, 6.94], "N7": [1.44, 10.17, 0.39], "N8": [7.88, 6.0, 10.3], "N9": [8.5, 2.17, 2.71], "N10": [9.16, 0.1, 4.57], "N11": [7.4, 5.54, 5.11], "N12": [8.8, 4.0, 6.97], "N13": [10.14, 1.67, 0.5], "N14": [2.56, 9.46, 6.2], "N15": [0.53, 8.18, 5.36], "N16": [10.78, 8.97, 2.85], "N17": [2.85, 3.93, 5.92], "N18": [7.27, 5.29, 2.46], "N19": [3.77, 9.6, 8.88], "N20": [6.74, 8.08, 8.52], "N21": [9.9, 2.83, 4.82], "N22": [2.49, 5.02, 10.79], "N23": [3.82, 8.86, 0.98], "N24": [2.73, 0.16, 2.77], "N25": [8.17, 10.1, 2.03], "N26": [4.64, 6.51, 2.17], "N27": [5.17, 9.72, 3.69], "N28": [9.37, 2.07, 8.68], "N29": [5.74, 4.02, 1.01], "N30": [5.74, 1.39, 2.04], "N31": [5.2, 10.49, 7.02], "N32": [3.22, 2.82, 1.86], "N33": [2.08, 2.42, 10.16], "N34": [2.97, 1.57, 7.5], "N35": [4.16, 4.04, 8.75], "N36": [0.48, 3.46, 2.01], "N37": [10.99, 0.88, 2.86], "N38": [0.36, 0.39, 8.91], "N39": [8.87, 3.8, 0.54], "N40": [10.94, 6.4, 10.22], "N41": [3.0, 8.14, 3.52], "N42": [2.31, 6.0, 8.01], "N43": [2.71, 6.46, 5.18], "N44": [4.73, 4.79, 3.91], "N45": [5.19, 7.09, 4.96], "N46": [8.89, 6.88, 6.83], "N47": [2.33, 7.55, 10.11], "N48": [9.02, 7.32, 1.6], "N49": [9.65, 6.61, 4.09], "N50": [7.03, 9.1, 5.88], "N51": [7.68, 1.71, 10.8], "N52": [6.64, 2.66, 8.36], "N53": [9.05, 9.47, 7.54], "N54": [0.88, 6.53, 1.98], "N55": [0.31, 5.39, 5.89], "N56": [9.08, 8.6, 9.98], "N57": [6.46, 8.27, 0.68], "N58": [6.57, 10.36, 9.38], "N59": [4.82, 1.87, 10.21], "N60": [4.96, 6.52, 9.99], "N61": [7.26, 7.85, 3.43], "N62": [4.25, 1.96, 4.33], "N63": [1.7, 2.18, 4.42], "N64": [8.2, 1.24, 6.52], "Si65": [0.89, 9.34, 6.56], "Si66": [2.95, 9.13, 10.43], "Si67": [10.32, 6.74, 5.67], "Si68": [1.88, 3.47, 0.88], "Si69": [6.73, 0.32, 6.06], "Si70": [2.07, 5.41, 6.33], "Si71": [3.76, 9.37, 2.68], "Si72": [5.75, 5.49, 5.22], "Si73": [10.85, 1.45, 8.01], "Si74": [4.27, 3.53, 5.05], "Si75": [6.41, 1.53, 9.67], "Si76": [9.79, 2.87, 1.7], "Si77": [5.62, 3.99, 7.84], "Si78": [1.17, 6.35, 0.41], "Si79": [3.48, 2.45, 9.13], "Si80": [1.11, 10.22, 2.11], "Si81": [9.62, 10.22, 3.07], "Si82": [9.39, 6.96, 10.65], "Si83": [1.24, 7.14, 8.8], "Si84": [5.44, 9.52, 8.44], "Si85": [6.53, 6.42, 9.26], "Si86": [8.01, 6.3, 3.68], "Si87": [8.48, 1.75, 4.43], "Si88": [5.54, 5.07, 2.37], "Si89": [2.92, 1.78, 3.28], "Si90": [7.44, 4.7, 0.83], "Si91": [7.69, 8.43, 1.91], "Si92": [6.12, 8.46, 4.52], "Si93": [4.84, 7.47, 0.77], "Si94": [11.19, 2.34, 3.77], "Si95": [7.95, 5.44, 6.74], "Si96": [9.18, 2.37, 10.31], "Si97": [10.43, 7.3, 2.68], "Si98": [4.79, 2.54, 1.08], "Si99": [10.35, 3.78, 6.24], "Si100": [3.87, 6.66, 3.83], "Si101": [8.17, 2.56, 7.61], "Si102": [7.41, 8.99, 9.97], "Si103": [7.93, 8.29, 7.11], "Si104": [7.45, 1.14, 1.7], "Si105": [10.16, 9.35, 8.9], "Si106": [2.25, 8.09, 5.03], "Si107": [3.48, 10.44, 7.3], "Si108": [5.49, 0.96, 3.66], "Si109": [2.04, 2.47, 6.17], "Si110": [0.99, 1.05, 10.33], "Si111": [9.46, 0.06, 6.2], "B112": [3.46, 5.54, 9.41]}}, "gap_in_hse06_ev": 3.91, "gap_in_r2scan_ev": 3.02, "levels": [{"charges": "0/−1", "above_valence_edge_in_hse06_ev": 0.63, "below_conduction_edge_in_hse06_ev": 3.28, "above_valence_edge_in_r2scan_ev": 0.14, "notes_on_hse06": ["Here a carrier lies mainly on the film's atoms beyond the defect's first neighbours at charge 0, in a trap that the film has anyway or that the defect made."]}], "states_in_hse06": [{"charge": "0", "unpaired_electrons": 1, "carriers": "some trapped elsewhere in the film", "lowest_of_the_charges_tried_at_fermi_levels": "below 0.63 eV", "formation_energy_in_r2scan_ev": 2.54, "bonds_of_the_added_B": "N at 1.50, N at 1.51, N at 1.54 Å", "atoms_with_most_spin": [{"atom": "N54", "spin": 0.77, "from_the_added_atom_angstrom": 4.2, "bonds": "Si at 1.69, Si at 1.72 Å"}], "unpaired_electrons_tried_in_either_method": [1], "starts": {"HSE06": 3, "r²SCAN": 8}, "largest_force_ev_per_angstrom": 0.022, "relaxed_positions_of_atoms_that_moved_over_0.15_angstrom": {"N22": [2.35, 4.9, 10.54], "N35": [3.94, 3.97, 8.69], "N42": [2.17, 5.79, 8.06], "N57": [6.53, 8.39, 0.74], "N60": [5.13, 6.72, 10.12], "Si78": [1.18, 6.28, 0.27], "B112": [2.86, 4.95, 9.09]}}, {"charge": "−1", "unpaired_electrons": 0, "lowest_of_the_charges_tried_at_fermi_levels": "above 0.63 eV", "formation_energy_in_r2scan_ev": 2.68, "correction_included_in_hse06_ev": 0.3, "bonds_of_the_added_B": "N at 1.50, N at 1.52, N at 1.52 Å", "unpaired_electrons_tried_in_either_method": [0], "starts": {"HSE06": 1, "r²SCAN": 6}, "largest_force_ev_per_angstrom": 0.043, "relaxed_positions_of_atoms_that_moved_over_0.15_angstrom": {"N22": [2.34, 4.91, 10.52], "N35": [3.94, 3.97, 8.69], "N42": [2.16, 5.78, 8.04], "N57": [6.53, 8.4, 0.74], "N60": [5.14, 6.71, 10.12], "B112": [2.84, 4.94, 9.09]}}]}